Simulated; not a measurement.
{"formula": "AgHfO(PO4)", "space_group": "C2/c", "property": "relaxed structure and formation energy", "method": {"name": "r²SCAN", "program": "dft", "known_error": "On oxides and halides in our tests, it missed measured formation enthalpies by 0.07 eV per atom and volumes by 1% on average. Its competing phases and elements may have used one too. Put on one zero, their energies agreed within 0.13 meV per atom in nine of ten, but about one magnetic run in fifty ended in another state."}, "notes": ["A learned potential took the relaxation's first steps, and DFT finished it. No distortion of lower symmetry was looked for, except any that an order of spins or orbitals brings, so the crystal may be unstable against one.", "The values with spin–orbit coupling rest on a further run, with no atom moved. All the others leave it out.", "The hull is built from a list of measured and predicted phases of these elements, in the same method. Most of those were relaxed by a learned potential and then loosely by DFT, which in a few left the potential's cell as it was.", "In our tests the cohesive energies of 22 transition metals missed by 0.4 eV per atom on average, and a compound carries its elements' errors in proportion.", "A label such as O1 counts that element's sites, in the structure's order.", "The formation energy is relative to fcc Ag, hcp Hf, black P (measured enthalpies usually start from red P or else from white P, which lies higher) and O₂ molecules.", "Our list of phases has no other structure of this formula, so none was compared.", "r²SCAN puts Cu's and Ag's filled d levels too high, so such a compound's gap is typically 0.8 to 1.5 eV too narrow, and can close."], "structure": {"cell": {"a": 7.111, "b": 8.708, "c": 7.606, "beta": 117.04}, "sites": [["Ag", "4e", 0, 0.3264, 0.25], ["Hf", "4a", 0, 0, 0], ["P", "4e", 0, 0.6758, 0.25], ["O", "4e", 0, 0.0743, 0.25], ["O", "8f", 0.0737, 0.2227, 0.6275], ["O", "8f", 0.1805, 0.431, 0.887]], "relaxed_in": "r²SCAN", "before_relaxation": {"source": "a calculated one from the Alexandria database", "space_group": "C2/c", "cell": {"a": 7.276, "b": 8.725, "c": 7.724, "beta": 117.65}, "sites": [["Ag", "4e", 0, 0.3222, 0.25], ["Hf", "4a", 0, 0, 0], ["P", "4e", 0, 0.6732, 0.25], ["O", "4e", 0, 0.0697, 0.25], ["O", "8f", 0.0626, 0.2246, 0.6215], ["O", "8f", 0.1827, 0.4349, 0.8797]]}}, "values": {"formation_energy_eV_per_atom": -2.544, "energy_above_hull_meV_per_atom": 41, "cohesive_energy_eV_per_atom": 5.9, "band_gap_eV": 3.37, "gap_is_direct": true, "least_direct_gap_eV": 3.37, "density_g_per_cm3": 6.29, "volume_Å3_per_atom": 13.11, "magnetic_order": "none", "formation_energy_with_spin_orbit_eV_per_atom": -2.541, "band_gap_with_spin_orbit_eV": 3.31, "least_direct_gap_with_spin_orbit_eV": 3.31, "dimensions_of_bonding": 3, "is_polar": false, "nearest_neighbours_Å": {"P–O": 1.54, "Hf–O": 2.01, "Ag–O": 2.2}, "neighbours": {"Ag": "7 O (3 at 2.20 to 2.45 and 4 at 2.77 to 2.82 Å)", "Hf": "6 O (2 at 2.01 and 4 at 2.12 Å) [HfO₆ octahedron, angles 86 to 94°]", "P": "4 O at 1.54 Å", "O1": "2 Hf at 2.01 Å and 1 Ag at 2.20 Å", "O2": "1 P at 1.54 Å, 1 Hf at 2.12 Å (P–O–Hf 136°) and 2 Ag at 2.77 and 2.82 Å", "O3": "1 P at 1.54 Å, 1 Hf at 2.12 Å (P–O–Hf 149°) and 1 Ag at 2.45 Å"}, "shortest_distances_of_other_pairs_Å": {"Ag–P": 3.04, "Ag–Hf": 3.42, "Hf–Hf": 3.8}, "lowest_mixture_of_other_formulas": [{"formula": "AgHf2(PO4)3", "space_group": "R-3c", "share_of_atoms": 0.562, "formation_energy_eV_per_atom": -2.781, "structure_is_by_analogy": true}, {"formula": "Ag3PO4", "space_group": "C2/c", "share_of_atoms": 0.25, "formation_energy_eV_per_atom": -1.234, "structure_is_by_analogy": true}, {"formula": "HfO2", "space_group": "P2_1/c", "share_of_atoms": 0.188, "formation_energy_eV_per_atom": -3.802, "structure_is_from": "the Materials Project"}], "energy_above_that_mixture_meV_per_atom": 41}, "notes_on_the_results": {"notes": ["Through its 7 O, Ag shares edges with 2 Ag, 4 Hf and 1 P, and corners with 4 P. Through its 6 O, Hf shares edges with 4 Ag, and corners with 2 Hf (Hf–O–Hf 142°) and 4 P. Through its 4 O, P shares an edge with 1 Ag, and corners with 4 Ag and 4 Hf.", "The Ag₃PO₄ in the mixture lies 12 meV per atom below a measured form, which is in space group P-43n (COD 1007043).", "No moments survive from a start with parallel spins.", "The band gap is direct, at Γ."]}, "run_times": {"relaxation_and_ground_state": ["The learned potential PET-MAD, first guess at the structure, which DFT may not use (16 atoms): 16 s on 4 vCPUs (AMD EPYC).", "r²SCAN single point, 2 runs (16 atoms): 8 s (30 k-points) and 21 s (45 k-points, spin-polarised) on 4 vCPUs (AMD EPYC).", "r²SCAN single point (16 atoms, 175 k-points): 9 s on 16 vCPUs (AMD EPYC).", "r²SCAN relaxation (16 atoms, 45 k-points, 5 steps): 8 s on 16 vCPUs (AMD EPYC).", "r²SCAN single point with band energies (16 atoms, 45 k-points, bands at 103 k-points): 14 s on 16 vCPUs (AMD EPYC).", "r²SCAN single point with band energies (16 atoms, 45 k-points, bands at 5 k-points): 11 s on 4 vCPUs (AMD EPYC).", "r²SCAN+SOC single point with band energies (16 atoms, 30 k-points, bands at 11 k-points): 25 s on 16 vCPUs (AMD EPYC).", "Together these used 19 vCPU-minutes."]}}